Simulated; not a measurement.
{"formula": "KCdPS4", "space_group": "P2_1/m", "property": "band gap", "method": {"name": "HSE06, without phonons or spin–orbit coupling, but for the values that name the coupling", "program": "dft", "known_error": "In our tests on 150 semiconductors to which it gave 1 to 4 eV, HSE06 missed the measured gap by 0.3 eV on average, and was up to about 1 eV too narrow in ionic ones."}, "notes": ["HSE06's band edges were sought on its k-mesh, at points where the ground state's bands lie at or near their edges, and where its own levels pointed to a narrower gap. So a place that symmetry doesn't fix is usually taken from those bands, and is only rough.", "Coordinates of k are in the reciprocal axes of the conventional cell."], "structure": {"cell": {"a": 6.232, "b": 6.679, "c": 8.301, "beta": 107.14}, "sites": [["K", "2e", 0.2595, 0.25, 0.0647], ["Cd", "2e", 0.2296, 0.25, 0.5457], ["P", "2e", 0.7856, 0.25, 0.6744], ["S", "2e", 0.5813, 0.25, 0.433], ["S", "2e", 0.5979, 0.25, 0.8366], ["S", "4f", 0.0017, 0.0088, 0.7145]], "relaxed_in": "r²SCAN+rVV10", "starting_structure": "a calculated one from the Alexandria database"}, "values": {"band_gap_eV": 3.1, "gap_type": "indirect", "valence_top_at": "near k = (0.4, 0, −0.6)", "conduction_bottom_at": "Γ", "least_direct_gap_eV": 3.18, "least_direct_gap_at": "Γ", "band_gap_with_spin_orbit_eV": 3.1}, "ground_state": {"method": "r²SCAN+rVV10", "program": "dft", "energy_above_hull_meV_per_atom": 7, "band_gap_eV": 2.44, "magnetic_order": "none"}, "notes_on_the_results": {"notes": ["Spin–orbit coupling doesn't change the gap in r²SCAN on this structure, and so is taken not to change HSE06's."]}, "run_times": {"this_property": ["HSE06 single point with band energies (14 atoms, 30 k-points, bands at 9 k-points): 34 s on 16 vCPUs (Intel Xeon).", "r²SCAN single point, 2 runs (14 atoms): 10 s (30 k-points) and 23 s (120 k-points) on 4 vCPUs (Intel Xeon).", "r²SCAN single point with band energies (14 atoms, 30 k-points, bands at 87 k-points): 13 s on 16 vCPUs (Intel Xeon).", "r²SCAN single point with band energies (14 atoms, 30 k-points, bands at 34 k-points): 27 s on 4 vCPUs (Intel Xeon).", "r²SCAN+SOC single point with band energies (14 atoms, 30 k-points, with a search for the band edges over many further k-points): 11 s on 16 vCPUs (AMD EPYC).", "Together these used 19 vCPU-minutes.", "Of these, the runs added for a study of the band edges with spin–orbit coupling (methods run: r²SCAN, r²SCAN+SOC) used 10 vCPU-minutes.", "A calculation may also rest on runs that weren't added for it."]}}